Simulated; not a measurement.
{"formula": "Cu2SbTe2", "space_group": "P6_3/mmc", "property": "one free layer's structure and bands, and the energy to peel it off the crystal", "method": {"name": "r²SCAN+rVV10", "program": "dft", "known_error": "In our tests its exfoliation energies lay within the wide scatter of measurements for three crystals and 35% under the one measurement for a fourth, and of gapless layers only graphene has been compared, whose work function it put 0.3 eV too low."}, "notes": ["The layer's values leave out spin–orbit coupling.", "The shortest contact between the crystal's layers is Te–Te.", "The layer was relaxed with about 14 Å of vacuum between its images, keeping its symmetry, and wasn't tested for distortions or unstable vibrations. Its cell is converged to about 0.3% by its stress, with any steps made between relaxations in fixed cells.", "The space group and the ground state are the bulk crystal's, as are the sizes of the errors in the later notes, though their warnings about the method hold for the layer too."], "values": {"exfoliation_energy_meV_per_Å2": 32.5, "exfoliation_energy_meV_per_atom": 95, "layer_band_gap_eV": 0.0, "layer_states_at_fermi_level_per_eV_per_atom": 0.82, "layer_work_function_eV": 5.03, "layer_magnetic_order": "none", "layer_thickness_between_outermost_nuclei_Å": 5.01, "layer_strain_when_freed_percent": -0.6, "layer_spacing_in_the_crystal_Å": 7.76, "shortest_contact_between_layers_Å": 3.64}, "structure": {"free_layer": {"layer_group_in_its_standard_setting": "p-6m2", "cell": {"a": 4.075, "b": 4.075, "gamma": 120.0}, "columns": ["element", "x", "y", "height_Å"], "atoms": [["Cu", 0.6667, 0.3333, -1.352], ["Cu", 0.6667, 0.3333, 1.352], ["Sb", 0.3333, 0.6667, 0.0], ["Te", 0.0, 0.0, -2.507], ["Te", 0.0, 0.0, 2.507]], "relaxed_in": "r²SCAN+rVV10"}, "bulk_crystal": {"cell": {"a": 4.099, "c": 15.524}, "sites": [["Cu", "4e", 0, 0, 0.1631], ["Sb", "2c", "1/3", "2/3", 0.25], ["Te", "4f", "1/3", "2/3", 0.5891]], "relaxed_in": "r²SCAN+rVV10", "starting_structure": "a calculated one from the Alexandria database"}}, "ground_state": {"method": "r²SCAN+rVV10", "program": "dft", "energy_above_hull_meV_per_atom": 34, "magnetic_order": "none"}, "run_times": {"this_property": ["r²SCAN+rVV10 single point, 5 runs (10 atoms, 980 k-points): 7 to 66 s each on 16 vCPUs, summing to 2.1 min.", "r²SCAN+rVV10 single point, 4 runs (5 atoms, 196 k-points, cell with vacuum): from 15 s to 37 s (spin-polarised) on 4 vCPUs (Intel Xeon), summing to 93 s.", "r²SCAN+rVV10 relaxation in a fixed cell, 3 runs (5 atoms, 196 k-points, cell with vacuum, 4 steps): 21 to 23 s each on 4 vCPUs (Intel Xeon), summing to 66 s.", "r²SCAN+rVV10 single point with band energies (5 atoms, 196 k-points, bands at 96 k-points, cell with vacuum): 30 s on 4 vCPUs (Intel Xeon).", "Together these used 46 vCPU-minutes."]}}